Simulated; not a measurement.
{"formula": "Li4PtRhO6", "space_group": "C2", "property": "relaxed structure and formation energy", "method": {"name": "r²SCAN", "program": "dft", "known_error": "On oxides and halides in our tests, it missed measured formation enthalpies by 0.07 eV per atom and volumes by 1% on average. Its competing phases and elements may have used any of our builds. Put on one zero, their energies agreed within 0.13 meV per atom in nine of ten, but about one magnetic run in fifty ended in another state."}, "notes": ["A learned potential took the relaxation's first steps, and DFT finished it. No distortion of lower symmetry was looked for, except any that an order of spins or orbitals brings, so the crystal may be unstable against one.", "The values with spin–orbit coupling rest on a further run, with no atom moved and the spins started along c. All the others leave it out.", "The hull is built from a list of measured and predicted phases of these elements, in the same method. Most of those were relaxed by a learned potential and then loosely by DFT, which in a few left the potential's cell as it was.", "In our tests the cohesive energies of 22 transition metals missed by 0.4 eV per atom on average, and a compound carries its elements' errors in proportion.", "A label such as Li1 counts that element's sites, in the structure's order.", "The formation energy is relative to bcc Li, fcc Pt, fcc Rh and O₂ molecules.", "Our list of phases has no other structure of this formula, so none was compared.", "Its gap is called direct or indirect in the zone of the magnetic cell, which is twice as large as the crystal's primitive cell and folds its bands.", "The magnetic orders were compared without spin–orbit coupling, which is strong on Rh, and can change which is lowest.", "r²SCAN can choose the wrong magnetic order, or give one to a crystal that really has none."], "caution": "Some of these results are doubtful; see the notes after them.", "structure": {"cell": {"a": 5.189, "b": 8.804, "c": 5.091, "beta": 110.08}, "sites": [["Li", "2a", 0, 0, 0], ["Li", "2a", 0, 0.3181, 0], ["Li", "2a", 0, 0.647, 0], ["Li", "2b", 0, 0.1508, 0.5], ["Pt", "2b", 0, 0.8211, 0.5], ["Rh", "2b", 0, 0.4867, 0.5], ["O", "4c", 0.2363, 0.6534, 0.7397], ["O", "4c", 0.2492, 0.4816, 0.2642], ["O", "4c", 0.2492, 0.8313, 0.2715]], "relaxed_in": "r²SCAN", "before_relaxation": {"source": "a calculated one from the Open Quantum Materials Database", "space_group": "C2", "cell": {"a": 5.128, "b": 8.847, "c": 5.077, "beta": 109.89}, "sites": [["Li", "2a", 0, 0, 0], ["Li", "2a", 0, 0.3209, 0], ["Li", "2a", 0, 0.66, 0], ["Li", "2b", 0, 0.1602, 0.5], ["Pt", "2b", 0, 0.8268, 0.5], ["Rh", "2b", 0, 0.4935, 0.5], ["O", "4c", 0.2383, 0.66, 0.7427], ["O", "4c", 0.2472, 0.4884, 0.2608], ["O", "4c", 0.2482, 0.8327, 0.2613]]}}, "values": {"formation_energy_eV_per_atom": -1.531, "energy_above_hull_meV_per_atom": 9, "cohesive_energy_eV_per_atom": 4.4, "band_gap_eV": 0.25, "gap_is_direct": false, "least_direct_gap_eV": 0.34, "density_g_per_cm3": 6.41, "volume_Å3_per_atom": 9.1, "magnetic_order": "antiferromagnetic", "kind_of_order_is_decided_in_this_method": true, "net_moment_μB_per_formula_unit": 0.0, "formation_energy_with_spin_orbit_eV_per_atom": -1.541, "band_gap_with_spin_orbit_eV": 0.18, "dimensions_of_bonding": 3, "is_polar": true, "nearest_neighbours_Å": {"Rh–O": 1.97, "Pt–O": 2.01, "Li–O": 2.05}, "neighbours": {"Li1, Li2 and Li3": "6 O at 2.05 to 2.23 Å [LiO₆ octahedron, angles 85 to 98°]", "Li4": "6 O (2 at 2.07, 2 at 2.12 and 2 at 2.13 Å) [LiO₆ octahedron, angles 83 to 94°]", "Pt": "6 O (2 at 2.01, 2 at 2.02 and 2 at 2.04 Å) [PtO₆ octahedron, angles 84 to 93°]", "Rh": "6 O (2 at 1.97, 2 at 2.03 and 2 at 2.04 Å) [RhO₆ octahedron, angles 85 to 93°]", "O1, O2 and O3": "1 Rh at 1.97 to 2.04 Å, 1 Pt at 2.01 to 2.04 Å and 4 Li at 2.05 to 2.23 Å"}, "shortest_distances_of_other_pairs_Å": {"Li–Li": 2.8, "Li–Pt": 2.9, "Li–Rh": 2.91, "Pt–Rh": 2.94}, "lowest_mixture_of_other_formulas": [{"formula": "Li2PtO3", "space_group": "C2", "share_of_atoms": 0.5, "formation_energy_eV_per_atom": -1.495, "structure_is_from": "the Materials Project"}, {"formula": "Li2RhO3", "space_group": "C2/m", "share_of_atoms": 0.5, "formation_energy_eV_per_atom": -1.586, "structure_is_from": "the Materials Project"}], "energy_above_that_mixture_meV_per_atom": 9}, "notes_on_the_results": {"notes": ["Through their 6 O, Li1 to Li3 each share edges with 8 Li, 2 Pt and 2 Rh, and corners with 2 Li (Li–O–Li 173 to 176°), 2 Pt and 2 Rh. Through its 6 O, Li4 shares edges with 6 Li, 3 Pt and 3 Rh, and corners with 6 Li (Li–O–Li 173 to 176°). Through its 6 O, Pt shares edges with 9 Li and 3 Rh, and corners with 6 Li. Through its 6 O, Rh shares edges with 9 Li and 3 Pt, and corners with 6 Li.", "Spin–orbit coupling changes the gap by at most a third, and on average narrows the direct gaps by under a third of the least one, so the bands are taken not to be inverted by it.", "Without a U, the gap in r²SCAN of a compound with moments on an open d shell can be several times too narrow."]}, "run_times": {"relaxation_and_ground_state": ["The learned potential PET-MAD, first guess at the structure, which DFT may not use (12 atoms): 9 s on 4 vCPUs (AMD EPYC).", "r²SCAN single point, 8 runs (12 atoms): from 15 s (5×5×5 k-mesh, light settings) to 38 s (150 k-points, spin-polarised, light settings) on 4 vCPUs (Intel Xeon), summing to 3.8 min.", "r²SCAN single point, 8 runs (spin-polarised): from 9 s (24 atoms, 90 k-points, light settings) to 28 s (12 atoms, 392 k-points) on 16 vCPUs, summing to 2.6 min.", "r²SCAN relaxation (12 atoms, 392 k-points, spin-polarised, 14 steps): 2.1 min on 16 vCPUs (Intel Xeon).", "r²SCAN single point with band energies, 3 runs (24 atoms, spin-polarised): from 12 s (60 k-points, bands at 12 k-points) to 67 s (196 k-points, bands at 181 k-points) on 16 vCPUs, summing to 97 s.", "r²SCAN+SOC single point with band energies, 2 runs (24 atoms, 60 k-points): 23 s (with a search for the band edges over many further k-points) and 34 s (bands at 12 k-points) on 16 vCPUs.", "Together these used 2.2 vCPU-hours."]}}